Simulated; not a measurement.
{"formula": "C11H21AuCl4N2", "space_group": "Cmc2_1", "property": "refractive index and optical absorption", "method": {"name": "r²SCAN+rVV10 by independent particles, moved to HSE06's gap, without excitons, local fields, phonons or spin–orbit coupling", "program": "dft", "known_error": "In our tests on three crystals of molecules or rare-gas atoms the refractive index was 6 to 9% too high, partly because their relaxed cells are denser than the measured ones."}, "notes": ["Local fields, which are strong in a molecule or a molecular ion, would lower the index most along its bonds, and can halve the birefringence. If p, d or f levels of Au form a band edge, spin–orbit coupling mixes them, which can brighten a weak or forbidden transition, though not one that parity forbids, and can shrink the spread between polarisations.", "The onsets rest on HSE06's gap, which is too narrow in such crystals, and leave out excitons, which lower a real edge and so take back much of that error, or reverse it. In our two tests, that gap lay 0.3 and 0.4 eV above the measured edge of absorption."], "caution": "Some of these results are doubtful; see the notes after them.", "values": {"refractive_index_at_long_wavelengths": 1.77, "electronic_permittivity": 3.12, "refractive_index_at_589_nm": 1.84, "refractive_index_at_589_nm_by_polarisation": {"along a": 1.92, "along b": 1.71, "along c": 1.88}, "birefringence_at_long_wavelengths": 0.12, "birefringence_at_589_nm": 0.208, "abbe_number": null, "onset_of_direct_absorption_at_1_per_μm_eV": 2.64, "onset_above_band_gap_eV": 0.22, "onset_of_direct_absorption_at_10_per_μm_eV": 2.92, "direct_absorption_at_589_nm_per_μm": 0, "efficiency_of_an_ideal_solar_cell_0.5_μm_thick_by_direct_absorption_percent": 8.1}, "structure": {"cell": {"a": 9.762, "b": 14.591, "c": 11.505}, "sites": [["N", "4a", 0, 0.1459, -0.0005], ["N", "4a", 0, 0.2781, 0.0858], ["H", "4a", 0, 0.0653, 0.7236], ["H", "4a", 0, 0.0619, 0.1526], ["H", "4a", 0, 0.229, 0.2624], ["H", "4a", 0, 0.2705, 0.8995], ["H", "4a", 0, 0.5035, 0.0127], ["H", "8b", 0.0913, 0.1603, 0.778], ["H", "8b", 0.0909, 0.4147, 0.9421], ["H", "8b", 0.1298, 0.3643, 0.2614], ["H", "8b", 0.13, 0.0192, 0.5102], ["H", "8b", 0.1341, 0.038, 0.3593], ["H", "8b", 0.1328, 0.4742, 0.1957], ["H", "8b", 0.2206, 0.0582, 0.9194], ["H", "8b", 0.22, 0.3807, 0.1294], ["Au", "4a", 0, 0.2942, 0.5811], ["C", "4a", 0, 0.0726, 0.9092], ["C", "4a", 0, 0.1182, 0.7905], ["C", "4a", 0, 0.1299, 0.1171], ["C", "4a", 0, 0.2125, 0.1712], ["C", "4a", 0, 0.2365, 0.9824], ["C", "4a", 0, 0.3789, 0.1089], ["C", "4a", 0, 0.4302, 0.9938], ["C", "8b", 0.1291, 0.4007, 0.1785], ["C", "8b", 0.1294, 0.0152, 0.9259], ["Cl", "8b", 0.1664, 0.3398, 0.7099], ["Cl", "8b", 0.1665, 0.2467, 0.453]], "relaxed_in": "r²SCAN+rVV10", "starting_structure": "a measured one from the Crystallography Open Database"}, "ground_state": {"method": "r²SCAN+rVV10", "program": "dft", "energy_above_hull_meV_per_atom": 132, "magnetic_order": "none"}, "notes_on_the_results": {"notes": ["Every transition is moved up by 0.85 eV, which makes the least direct gap 2.41 eV, as in HSE06. That is also its band gap.", "The transition across r²SCAN+rVV10's least direct gap, at Γ, is forbidden or nearly so: its Kane energy 2|p|²/m is under 0.01 eV. The first transition at that point whose mean Kane energy is 1 eV or more lies 2.64 eV higher.", "Some polarisation reaches 1 per μm at 2.63 eV, and at 3.41 eV all of them do, a spread of 0.78 eV. By axis, it is first reached at 2.63 eV along a, 3.41 eV along b and 2.63 eV along c. In between, the strongest absorption falls back to 0.02 per μm, at 3.09 eV.", "Up to 9 eV, the mean ε₂, smoothed by 0.1 eV, has peaks of 0.88 at 2.9 eV, 1.6 at 3.9 eV, 2.5 at 5.3 eV and 1.9 at 7.5 eV.", "The mean index rises by 0.1117 from 656 to 486 nm, for an Abbe number of 7.5, which doesn't count, since the crystal absorbs at or near those wavelengths.", "Sunlight (AM1.5G) offers 7.3 mA/cm² above the band gap of 2.41 eV, of which a film 500 nm thick on a mirror, with no reflection at its front, absorbs 4.2. With only the radiative loss of a perfect absorber with that gap, a film's efficiency would be 8.1%.", "Spin–orbit coupling, which is left out, widens the least direct gap by 0.06 eV, and may move the onsets by as much.", "The remaining notes are on the crystal's structure and ground state.", "In our tests on crystals of molecules, so narrow a gap in r²SCAN+rVV10 was typically 25 to 40% narrower than HSE06's."]}, "run_times": {"this_property": ["HSE06 single point with band energies (78 atoms, 16 k-points, bands at 4 k-points): 62 s on 32 vCPUs (Intel Xeon).", "r²SCAN+rVV10 single point with independent-particle optics (78 atoms, 24 k-points, 316 bands, k·p interpolation between the k-points): 1.9 min on 16 vCPUs (Intel Xeon).", "r²SCAN+rVV10 single point with independent-particle optics (78 atoms, 24 k-points, 1 k-point for the optics, 102 empty bands): 63 s on 16 vCPUs (Intel Xeon).", "Together these used 81 vCPU-minutes."]}}